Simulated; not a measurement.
{"formula": "Cs2AgCuBr4", "space_group": "Fddd", "property": "orbital make-up of the electronic states", "method": {"name": "r²SCAN+rVV10, with Löwdin's projections of the states", "program": "our DFT code", "known_error": "In our tests on 61 crystals, our DFT code and VASP agreed within 0.05 eV on a centre and 1 point on a share nine times in ten, but another choice of orbitals often changes a share by 10 to 60% of itself, and typically moves a centre by 0.1 eV, or by 0.3 for an early metal's d and 0.7 for a metal's p."}, "notes": ["Our DFT code projects the states on free atoms' orbitals, made orthogonal by Löwdin's method, and our own script averages over energy, so counts and shares are approximate.", "A shell's centre is the mean energy of the middle 80% of its filled states, over all its element's atoms, and its marks are the means around their 10% and 90% points. Its count includes its share of the bonds, so a formally empty shell has one too.", "Energies are from the valence-band top, and states are counted down to −12 eV, or −17 for Cs 5p and Br 4p. A shell may have gaps between its marks, so its centre is a mean and needn't be a level. Weight in a distant band can pull a mark far out, and the centre too.", "The shares of the highest filled and the lowest empty state are means over any states that are degenerate with them. Those within 0.3 eV can differ, since a flatter band nearby can outweigh that state.", "The empty d shell of Cs isn't projected on, so the other atoms' shares take in part of that weight.", "These states are calculated without spin–orbit coupling, which would split Br 4p and Cs 5p.", "The remaining notes are on the crystal's structure and ground state.", "r²SCAN binds monovalent Cu in halides too weakly against divalent Cu and the metal, by 0.3 to 0.5 eV for each Cu atom in our tests against measurement. So it makes the real CuCl, CuBr and CuI unstable, and halides with less Cu too stable.", "r²SCAN+rVV10 puts Cu's and Ag's filled d levels too high, so such a compound's gap is typically 1 to 2 eV too narrow, and can close."], "caution": "Some of these results are doubtful; see the notes after them.", "values": {"filled_shells": {"Cs 5p": {"electrons_per_atom": 6.0, "centre_eV": -8.44, "lower_mark_eV": -8.6, "upper_mark_eV": -8.3}, "Ag 4d": {"electrons_per_atom": 9.9, "centre_eV": -3.21, "lower_mark_eV": -4.4, "upper_mark_eV": -1.6}, "Cu 3d": {"electrons_per_atom": 9.9, "centre_eV": -0.54, "lower_mark_eV": -2.6, "upper_mark_eV": -0.1}, "Br 4p": {"electrons_per_atom": 5.6, "centre_eV": -3.01, "lower_mark_eV": -4.4, "upper_mark_eV": -1.1}}, "shares_within_0.3_eV_of_the_valence_band_top_percent": {"Cu 3d": 75, "Br 4p": 21, "Ag 4d": 2, "the rest": 2}, "shares_within_0.3_eV_of_the_conduction_band_bottom_percent": {"Br 4p": 10, "the rest": 89}, "shares_of_the_highest_filled_state_percent": {"Cu 3d": 73, "Br 4p": 24, "Ag 4d": 2, "the rest": 2}, "shares_of_the_lowest_empty_state_percent": {"Br 4p": 7, "the rest": 92}}, "structure": {"origin_choice": 2, "cell": {"a": 5.839, "b": 14.502, "c": 25.63}, "sites": [["Cs", "16g", 0.125, 0.125, 0.3026], ["Ag", "8a", 0.125, 0.125, 0.125], ["Cu", "8b", 0.125, 0.125, 0.625], ["Br", "32h", 0.1028, 0.2685, 0.8178]], "relaxed_in": "r²SCAN+rVV10", "starting_structure": "a calculated one from the Alexandria database"}, "ground_state": {"method": "r²SCAN+rVV10", "program": "our DFT code", "energy_above_hull_meV_per_atom": 35, "magnetic_order": "none"}, "notes_on_the_results": {"notes": ["The highest energy at which Cs 5p holds most of the states is −8.27 eV, and the next band begins 3.10 eV above that.", "The rest of the states lies in shells that aren't named, such as most elements' outer s, or in no orbital, as between the atoms. At the conduction-band bottom it is so large that the named shells are a poor description. Most metals' empty p shells aren't projected on, so their neighbours' counts and shares take in part of that weight."]}, "run_times": {"this_property": ["Our DFT code, r²SCAN+rVV10 single point with density of states (16 atoms, 5×5×5 k-mesh, 11×11×11 k-mesh for the density of states): 1.7 min on 16 vCPUs (Intel Xeon)."]}}